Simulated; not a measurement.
{"formula": "Eu5Sn3S12", "space_group": "Pmc2_1", "property": "band gap", "method": {"name": "HSE06, without phonons or spin–orbit coupling", "program": "dft", "known_error": "In our tests HSE06 and r²SCAN disagreed on which magnets are half-metals, as on Co₂MnSi and Co₂FeSi, and we have no test of one spin's gap against measurement."}, "notes": ["HSE06 exaggerates a metal's splitting of the spins, and can make a half-metal of one that really has no such gap, or no moments.", "The calculation keeps the crystal's symmetry, so it could miss a gap that needs orbitals or charges to order, or atoms to pair.", "The remaining notes are on the crystal's structure and ground state.", "r²SCAN can make the volume of a compound of divalent Eu 5% too small.", "r²SCAN can choose the wrong magnetic order in a metal."], "caution": "The crystal's structure or ground state is in some doubt; see the notes after the results.", "structure": {"cell": {"a": 3.938, "b": 20.267, "c": 11.568}, "sites": [["Eu", "2a", 0, 0.0889, 0], ["Eu", "2a", 0, 0.1028, 0.3669], ["Eu", "2a", 0, 0.2603, 0.7817], ["Eu", "2a", 0, 0.3819, 0.4089], ["Eu", "2a", 0, 0.4123, 0.038], ["Sn", "2b", 0.5, 0.09, 0.6754], ["Sn", "2b", 0.5, 0.2488, 0.1885], ["Sn", "2b", 0.5, 0.4241, 0.6951], ["S", "2a", 0, 0.0226, 0.7604], ["S", "2a", 0, 0.1617, 0.5955], ["S", "2a", 0, 0.2442, 0.3379], ["S", "2a", 0, 0.2553, 0.0423], ["S", "2a", 0, 0.4902, 0.7551], ["S", "2b", 0.5, 0.0236, 0.4899], ["S", "2b", 0.5, 0.1234, 0.1837], ["S", "2b", 0.5, 0.1606, 0.8553], ["S", "2b", 0.5, 0.3195, 0.5905], ["S", "2b", 0.5, 0.3548, 0.8761], ["S", "2b", 0.5, 0.3729, 0.2166], ["S", "2b", 0.5, 0.4794, 0.4993]], "relaxed_in": "r²SCAN", "starting_structure": "a measured one from the Crystallography Open Database"}, "values": {"band_gap_eV": 0.0, "gap_of_one_spin_eV": 1.73}, "ground_state": {"method": "r²SCAN", "program": "dft", "energy_above_hull_meV_per_atom": 0, "band_gap_eV": 0.0, "band_gap_with_spin_orbit_eV": 0.0, "magnetic_order": "ferromagnetic", "kind_of_order_is_decided_in_this_method": false}, "notes_on_the_results": {"notes": ["It is a half-metal in HSE06: the minority spin has a gap of 1.73 eV, with the Fermi level about 1.0 eV above the gap's lower edge.", "In r²SCAN it is a half-metal too.", "The remaining notes are on the crystal's structure and ground state.", "The magnetic order is undecided, since the lowest states are too close to rank with confidence.", "r²SCAN puts europium's filled 4f states too high, which often closes a gap, and then makes its magnetic order unreliable. In that functional the crystal's electrons nearly fill whole bands, so the real one may well be a semiconductor.", "Spin–orbit coupling takes the ground state's density of states at the Fermi level from 1.05 to 1.27 per eV per atom. So large a change may come from a sharp peak, and is then unreliable."]}, "run_times": {"this_property": ["HSE06 single point with band energies, 2 runs (40 atoms, 6 k-points, bands at 11 k-points, spin-polarised): 4.8 to 4.9 min each on 32 vCPUs (Intel Xeon).", "PBEsol+U single point, with its SCF unconverged, 2 runs (40 atoms, 6 k-points, spin-polarised): 12 to 23 min each on 4 vCPUs (Intel Xeon).", "PBEsol+U single point (40 atoms, 6 k-points, spin-polarised): 13 min on 16 vCPUs (Intel Xeon).", "PBEsol+U search for the lowest filling of the orbitals, with its SCF unconverged (40 atoms, 6 k-points, spin-polarised, light settings): 6.5 min on 4 vCPUs (Intel Xeon).", "Together these used 11 vCPU-hours."]}}